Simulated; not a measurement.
{"formula": "C4H12AgNS5", "space_group": "Cc", "property": "Bader charges", "method": {"name": "r²SCAN+rVV10, with Bader's analysis of the density", "program": "our DFT code", "known_error": "In our tests on over 100 crystals, our DFT code's and VASP's mean charges of an element differed by 0.01 e in the median, and by about 0.3 e at most, in perchlorates, where our DFT code's match a calculation with all the electrons."}, "notes": ["Sites are numbered by element in the order of the structure's list, and are given only where an element's atoms differ by 0.05 e or more.", "A Bader charge is not an oxidation state: in a salt it's usually smaller, and in an alloy it also counts how the atoms share the space.", "Our own script averages the atoms' charges, and gives any maximum of the density on a bond between two like atoms of a non-metal or metalloid to those atoms.", "The remaining notes are on the crystal's structure and ground state.", "r²SCAN+rVV10 puts Cu's and Ag's filled d levels too high, so such a compound's gap is typically 0.6 to 1.1 eV too narrow, and can close."], "values": {"mean_charges_e": {"Ag": 0.41, "C": 0.22, "N": -1.06, "H": 0.08, "S": -0.24}, "charges_of_unlike_sites_e": {"S1": -0.47, "S2": -0.09, "S3": -0.09, "S4": -0.45, "S5": -0.1}, "mean_basin_volumes_Å3": {"Ag": 21.0, "C": 9.3, "N": 7.3, "H": 6.0, "S": 27.0}}, "structure": {"cell": {"a": 10.742, "b": 18.007, "c": 7.054, "beta": 124.45}, "sites": [["Ag", "4a", -0.0143, 0.0195, -0.0062], ["C", "4a", 0.0168, 0.3137, 0.0342], ["C", "4a", 0.0463, 0.3159, 0.7156], ["C", "4a", 0.0718, 0.4304, 0.9204], ["C", "4a", 0.2645, 0.3338, 0.1085], ["N", "4a", 0.0997, 0.3487, 0.9444], ["H", "4a", 0.0375, 0.2541, 0.0479], ["H", "4a", 0.06, 0.3373, 0.203], ["H", "4a", 0.0665, 0.2563, 0.738], ["H", "4a", 0.1166, 0.4531, 0.0905], ["H", "4a", 0.1107, 0.3413, 0.6565], ["H", "4a", 0.1319, 0.4542, 0.8517], ["H", "4a", 0.2807, 0.2739, 0.1137], ["H", "4a", 0.3005, 0.355, 0.2769], ["H", "4a", 0.3253, 0.3616, 0.0474], ["H", "4a", 0.3971, 0.174, 0.4148], ["H", "4a", 0.4264, 0.172, 0.0975], ["H", "4a", 0.4505, 0.0603, 0.3049], ["S", "4a", 0.1546, 0.1195, 0.9929], ["S", "4a", 0.178, 0.1482, 0.5345], ["S", "4a", 0.2043, 0.0729, 0.7775], ["S", "4a", 0.3445, 0.4311, 0.6547], ["S", "4a", 0.4501, 0.3314, 0.8072]], "relaxed_in": "r²SCAN+rVV10", "starting_structure": "a calculated one from the Materials Project"}, "ground_state": {"method": "r²SCAN+rVV10", "program": "our DFT code", "energy_above_hull_meV_per_atom": 89, "magnetic_order": "none"}, "notes_on_the_results": {"notes": ["The basins leave out 3% of the cell, where the density is under 0.001 electrons per bohr³."]}, "run_times": {"this_property": ["Our DFT code, r²SCAN+rVV10 single point with Bader charges (46 atoms, 72 k-points): 37 s on 16 vCPUs (AMD EPYC)."]}}